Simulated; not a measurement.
{"formula": "LaAuAl", "space_group": "P-6m2", "property": "Mössbauer parameters", "of": {"nucleus": "197Au"}, "method": {"name": "r²SCAN", "program": "dft", "known_error": "Those of linear gold(I) were 11 to 38% too small, and those of square-planar gold(III) up to 1.9 mm/s off, most of all where the measured one is near zero."}, "notes": ["Spin–orbit coupling is left out, which can move the gradients at and beside Au. In our tests it moved some heavy elements' by next to nothing, and Bi's in Bi₂Se₃ by over half.", "The line was fitted to shifts from −1.47 to +2.45 mm/s, so one outside that range may be further off."], "caution": "The crystal's structure or ground state is in some doubt; see the notes after the results.", "values": {"sites": {"Au": {"isomer_shift_mm_per_s": null, "quadrupole_splitting_mm_per_s": 5.86, "Vzz_1e21_V_per_m2": 55.2, "asymmetry": 0, "Vzz_axis": "along c"}}}, "structure": {"cell": {"a": 4.64, "c": 7.763}, "sites": [["La", "1a", 0, 0, 0], ["La", "1b", 0, 0, 0.5], ["Au", "2h", "1/3", "2/3", 0.2449], ["Al", "2i", "2/3", "1/3", 0.2758]], "relaxed_in": "r²SCAN", "starting_structure": "a calculated one from the Alexandria database"}, "ground_state": {"method": "r²SCAN", "program": "dft", "energy_above_hull_meV_per_atom": 31, "magnetic_order": "none"}, "notes_on_the_results": {"notes": ["The parameters are for atoms at rest. Velocities are for the γ ray of 77.3 keV. The splitting has the sign of eQVzz, for the ground level's tabulated quadrupole moment Q of +547 mb (Stone, IAEA, INDC(NDS)-0833, 2021).", "At Au the isomer shift comes out as +5.24 mm/s.", "By Löwdin's projections in the DFT code, Au's d orbitals hold 9.56 electrons, and dxy + dx²−y² − (dxz + dyz)/2 − dz² is −0.06, with z along the axis of Vzz. These counts move charge from anions to cations, so they compare only between sites with like neighbours, and to about 0.03 electron. A positive imbalance makes Vzz more positive, but uneven p orbitals, which aren't counted, often outweigh it.", "The isomer shift is against a source in Pt, from the density at the nucleus by a straight line that is fitted to the measured shifts of 12 sites. It misses those by nearly a fifth of their range, so the shift isn't given as a value.", "The remaining notes are on the crystal's structure and ground state.", "The crystal lies 31 meV per atom above another structure of this formula, one from OQMD in space group Imm2.", "Another structure of this formula, one from the Materials Project in space group Pnma, lies 9 meV per atom below the crystal."]}, "run_times": {"this_property": ["r²SCAN single point with electric field gradients (6 atoms, 3,300 k-points): 1.9 min on 4 vCPUs (Intel Xeon).", "r²SCAN single point with electric field gradients on a coarser k-mesh as a check (6 atoms, 1,568 k-points): 31 s on 4 vCPUs (Intel Xeon).", "r²SCAN single point (6 atoms, 847 k-points): 24 s on 4 vCPUs (Intel Xeon).", "Together these used 11 vCPU-minutes."]}}